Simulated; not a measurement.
{"formula": "BiOBr", "space_group": "P4/nmm", "property": "a first look at the phonon spectrum and its stability", "method": {"name": "harmonic phonons in a learned potential, starting from the crystal as relaxed in r²SCAN+rVV10", "program": "the learned potential PET-MAD", "settings": {"potential": "PET-MAD"}, "run_in": "PET-MAD", "by_quantity": ["standard entropy: PET-MAD, harmonic, on a structure that the potential relaxed and DFT didn't, at 298 K", "heat capacity: PET-MAD, harmonic, at constant volume, on a structure that the potential relaxed and DFT didn't, at 298 K", "highest phonon at Γ without LO–TO splitting: PET-MAD, harmonic, on a structure that the potential relaxed and DFT didn't"], "in_general": "The potential, and not DFT, relaxes the crystal. Force constants come from moving each atom in a supercell. A potential has no electric fields or spins, so the LO–TO splitting is missing. In PET-MAD, 14 of 217 non-magnetic crystals known at room temperature have imaginary modes, and nine in ten of the stable ones' entropies lie within 8% of measured ones (CRC Handbook; Robie and Hemingway, 1995). The potential gives the forces, and no DFT is run. Our own scripts relax the crystal, and find the force constants and frequencies at the calculated wavevectors. phonopy interpolates, and the scripts sum over its modes.", "caveats": ["The potential has no electric fields, so a polar insulator's LO–TO splitting is missing, and the top of its spectrum may be too low. PET-MAD learned no dispersion forces, so the low modes that move whole layers, chains or molecules are unsure."]}, "notes": ["Harmonic phonons in the learned potential PET-MAD, which learned r²SCAN, from moving each atom in a supercell at least 15 Å across. The potential itself relaxed the crystal, to 21.41 Å³ per atom, and every value here is for that structure, which DFT didn't relax. The potential has no electric fields, so a polar insulator's LO–TO splitting is missing, and the top of its spectrum may be too low. PET-MAD learned no dispersion forces, so the low modes that move whole layers, chains or molecules are unsure.", "Dispersion: every mode's frequency in cm⁻¹ along three lines from Γ, in the reciprocal axes of the conventional cell, up to the wave that doubles the primitive cell. A point with * is interpolated."], "values": {"has_no_imaginary_phonon_by_a_learned_potential": true, "lowest_optical_phonon_at_Γ_(negative_if_imaginary)_by_a_learned_potential_in_cm⁻¹": 54, "highest_phonon_at_Γ_without_the_LO_shift_by_a_learned_potential_in_cm⁻¹": 449, "lowest_phonon_among_the_waves_that_double_the_cell_(negative_if_imaginary)_by_a_learned_potential_in_cm⁻¹": 17, "most_imaginary_phonon_(negative_or_0_if_there_is_none)_by_a_learned_potential_in_cm⁻¹": 0, "top_of_the_phonon_spectrum_by_a_learned_potential_in_cm⁻¹": 506, "mean_phonon_frequency_by_a_learned_potential_in_cm⁻¹": 180, "ratio_of_the_lowest_phonon_gap's_upper_edge_to_its_lower_(1_if_there_is_no_gap)_by_a_learned_potential": 1.4, "zero-point_energy_by_a_learned_potential_in_meV_per_atom": 33.5, "vibrational_entropy_at_298_K_by_a_learned_potential_in_J/(K·mol_of_atoms)": 36.9, "harmonic_heat_capacity_at_298_K_by_a_learned_potential_in_J/(K·mol_of_atoms)": 22.8}, "structure": {"origin_choice": 2, "cell": {"a": 3.919, "c": 8.161}, "sites": [["Bi", "2c", 0.25, 0.25, 0.1525], ["O", "2a", 0.75, 0.25, 0], ["Br", "2c", 0.25, 0.25, 0.6576]], "relaxed_in": "r²SCAN+rVV10", "starting_structure": "a measured one from the Crystallography Open Database"}, "notes_on_the_results": {"notes": ["Stability: no mode is imaginary at the wavevectors that were calculated, and the interpolation finds none between them, though it can miss a weak instability to a uniform strain.", "At Γ the optical modes are at 54 (×2), 62 (×2), 80 (×2), 100, 109, 159, 258 (×2), 371, 416 (×2) and 449 cm⁻¹. The whole spectrum's top is 506 cm⁻¹.", "On the zone's boundary, where a wave doubles the cell, the lowest mode at each point is 17 cm⁻¹ at Z, 55 cm⁻¹ at R, 56 cm⁻¹ at X, 61 cm⁻¹ at M and 63 cm⁻¹ at A. The softest has 85% of its kinetic energy on Bi and 10% on Br, and moves the atoms mostly perpendicular to c. Bi moves furthest.", "Branches, with each element's share of their kinetic energy: 12 from 0 to 159 cm⁻¹ (50% Br, 49% Bi); 6 from 224 to 506 cm⁻¹ (98% O). The gap between them is 65 cm⁻¹ wide, and the frequency of its upper edge is 1.40 times that of its lower edge.", "The mean frequency is 180 cm⁻¹. By element it is 90 for Bi, 358 for O and 93 for Br. At 298 K the root-mean-square displacement along one axis, averaged over all directions, is 0.109 Å for Bi, 0.103 Å for O and 0.124 Å for Br.", "The zero-point energy is 33.5 meV per atom, and the vibrational free energy, with it, is −30 meV per atom at 298 K, −174 at 600 K and −423 at 1000 K. At 298 K the entropy is 36.9 and the heat capacity at constant volume 22.8 J/(K·mol of atoms), which is 91% of 3R. These leave out anharmonicity, thermal expansion and any part of the electrons or spins.", "Along (ζ, 0, 0), ζ = 0: 0 (×3), 54 (×2), 62 (×2), 80 (×2), 100, 109, 159, 258 (×2), 371, 416 (×2), 449; ζ = 1/8*: 16, 25, 39, 57, 62, 74, 82, 86, 93, 104, 114, 154, 268, 319, 368, 410, 413, 446; ζ = 1/4: 34, 42, 61, 67, 68, 84, 85, 88, 94, 118, 128, 141, 295, 360, 385, 402, 408, 434; ζ = 3/8*: 47, 50, 59, 76, 78, 85, 87, 92, 95, 119, 131, 142, 328, 352, 361, 384, 406, 424; ζ = 1/2: 56 (×2), 66 (×2), 85 (×2), 87 (×2), 106 (×2), 144 (×2), 350 (×2), 359 (×2), 399 (×2).", "Along (ζ, ζ, 0), ζ = 0: as above; ζ = 1/8*: 22, 28, 55, 68, 79, 80, 84, 90, 93, 103, 119, 150, 274, 350, 363, 403, 403, 447; ζ = 1/4: 46, 49, 68, 79, 80, 86, 90, 91, 103, 112, 123, 145, 239, 346, 358, 359, 425, 448; ζ = 3/8*: 40, 67, 80, 81, 81, 90, 94, 100, 101, 114, 138, 149, 229, 298, 316, 316, 451, 460; ζ = 1/2: 61 (×2), 83 (×2), 92 (×2), 103 (×2), 104 (×2), 150 (×2), 250 (×2), 295 (×2), 466 (×2).", "Along (0, 0, ζ), ζ = 0: as above; ζ = 1/8*: 7 (×2), 8, 55 (×2), 62 (×2), 80 (×2), 99, 114, 158, 258 (×2), 371, 416 (×2), 458; ζ = 1/4*: 13 (×2), 14, 56 (×2), 63 (×2), 77 (×2), 98, 124, 155, 259 (×2), 371, 416 (×2), 479; ζ = 3/8*: 16 (×2), 18, 58 (×2), 65 (×2), 74 (×2), 97, 132, 154, 259 (×2), 371, 416 (×2), 498; ζ = 1/2: 17 (×2), 20, 59 (×2), 69 (×2), 69 (×2), 98, 135, 154, 259 (×2), 371, 416 (×2), 506."]}, "run_times": {"this_calculation": ["The learned potential PET-MAD, relaxation, and finite-displacement phonons in a supercell (192 atoms, 36 displacements): 35 s on 4 vCPUs (AMD EPYC).", "phonopy, phonon spectrum and thermal properties from given force constants (6 atoms): 1 s on 4 vCPUs (AMD EPYC).", "phonopy, phonon dispersion from given force constants (6 atoms): 2 s on 4 vCPUs (AMD EPYC).", "Together these used 2.5 vCPU-minutes."]}}